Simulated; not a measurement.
{"material": "amorphous Dy₀.₈Hf₀.₂O₁.₆ on monolayer WSe₂", "family": "amorphous insulators on monolayer channels", "design": {"channel": "WSe2", "host": "Dy", "guest": "Hf", "share": 0.2, "nitrogen": 0}, "what": "one periodic stack of amorphous Dy₀.₈Hf₀.₂O₁.₆ and monolayer WSe₂, with two interfaces", "formula": "Dy36Hf9W12H8O76Se24", "method": "A stack is periodic, with one perfect trigonal prismatic sheet of 12 formula units between the two faces of a film of the insulator. The film was melted and quenched alone by the learned potential PET-MAD, with every mass set to 25 u, and four hydrogens on each face, which extra anions balance (two H₂O in an oxide). Restraints kept it within 21 Å, the anions apart, and each hydrogen on an anion near its face. That potential, with D3's dispersion, laid the sheet on the film and set the stack's height. Then r²SCAN+rVV10 relaxed its atoms for up to about eight steps at Γ, and r²SCAN at one other k-point lined up the sheet and the film's middle by the potentials at their atoms. The insulator's edges are medians over 3 cells of the glass alone, which PET-MAD quenched and r²SCAN relaxed. They are from PBE0 with 1/ε∞ of exact exchange, in one snapshot of PET-MAD's zero-point and 300 K vibrations. The sheet is cut from the 2H crystal, as r²SCAN+rVV10 relaxes that. Its edges are the free sheet's in HSE06, each moved as spin–orbit coupling moves r²SCAN's. The code is our DFT code, but for the crystal, the spin–orbit shifts and the glass's ε∞, which are VASP's. VASP is version 6.6.1, in our patched build r9 for the channel, and its unpatched build for the permittivity. Stacks and cells of the glass are tested by their structures, with limits of our own, and those that fail are left out of the means. A stack fails if its film flew apart in the melt, if its film is polarised, if it holds a molecule of N₂, or if it partly crystallised. A cell of the glass fails for either of the last two reasons, and also counts as partly crystallised if neighbouring cations' bond-order vectors q₆ overlap by over 0.5 on average. One with a bond between two anions is also run in r²SCAN on 2×2×2 k-points, and fails unless it has a gap of at least 0.5 eV there. Any that fail several tests are counted under only one. The method's own check against measurements was made without these tests. A film counts as polarised if its ions' formal charges, such as −2 for O, add up to a dipole of over 15 e Å, or if its potential varies by over 1 eV with depth. That potential is r²SCAN's at the atoms, less the bulk glass's, averaged over each of six layers 3 Å deep, and without the part that the two surfaces share in the median of this design's films.", "check_against_measurements": {"summary": "This method failed its check, against 20 barriers for holes by photoemission on MoS₂ and WS₂ of one or more layers. A change of insulator was 1.31 eV off (root mean square), where 0.5 was allowed and predicting no change gives 1.28. The values were 1.0 eV off, and the worst, one each of TiO₂ and ZnO, 2.5 eV. Three changes of channel on silica were 0.95 eV off, against 0.57. Six conduction edges by internal photoemission were from 0.4 eV too low to 1.4 eV too high. These figures are from before hydrogen was tethered to the anions in the melt. The channel's gap, which the barrier for electrons subtracts, is unchecked, as are the density, the permittivity and the bonds.", "properties": {}}, "known_limit": "Where our DFT code holds a lanthanide's 4f shell in the core, it uses pslibrary's PAW files with an added f projector. That projector was set by agreement with VASP, so a repeat in VASP isn't wholly independent.", "caveats": ["A stack has a gap if r²SCAN gives it over 0.3 eV at its one k-point. The others are averaged in, and the mean is unsound if they are the majority.", "The learned potential treated Dy as Y. DFT has Dy with its 4f shell in the core, so the edges leave out any 4f levels.", "By our own rule, a cell is partly crystallised if its cations' strongest Bragg peak is over half a perfect crystal's. Glassy ones have 0.15 to 0.4 of it, and some lie between.", "The hybrid's gaps of these glasses can miss those of real films by about 2 eV either way. Silica's is 9.9 eV against a measured 8.9 (Afanas'ev and Stesmans, 2000).", "The quick quench leaves defects in some films, such as molecules of water, or silicon with under four anions."], "caution": "Some of these results are doubtful; see the notes after them.", "this_stack": {"electron_barrier_ev": 2.67, "hole_barrier_ev": 1.384, "r2scan_gap_at_one_k_point_ev": 2.189}, "mean_of_all_stacks": {"electron_barrier_ev": 2.931, "hole_barrier_ev": 1.126, "percent_with_a_gap": 100.0}, "stacks_in_the_mean": "11 of 16", "partly_crystallised": false, "strongest_bragg_peak_of_the_cations": 0.491, "closest_pair_across_without_hydrogen": {"atoms": "Se–O", "angstrom": 2.93}, "hydrogens_on_no_anion": 0, "oxygens_with_two_or_more_hydrogens": 0, "quench_ps": 14.7, "structure_from_learned_potential": {"lattice_angstrom": [[11.424, 0.0, 0.0], [-5.712, 9.894, 0.0], [0.0, 0.0, 25.224]], "sites_fractional": [["W", 0.1436, 0.6449, 0.0658], ["Se", 0.8095, 0.3126, 0.0008], ["Se", 0.812, 0.3133, 0.1331], ["W", 0.3118, 0.9814, 0.0671], ["Se", 0.9771, 0.6462, 0.0007], ["Se", 0.9796, 0.6456, 0.1321], ["W", 0.1448, 0.1471, 0.0674], ["Se", 0.812, 0.8136, 0.0015], ["Se", 0.8119, 0.813, 0.1334], ["W", 0.3114, 0.4794, 0.0659], ["Se", 0.9781, 0.1446, 0.0007], ["Se", 0.9779, 0.1475, 0.1334], ["W", 0.4807, 0.814, 0.0668], ["Se", 0.1439, 0.4787, 0.9999], ["Se", 0.1426, 0.4767, 0.1297], ["W", 0.4777, 0.3132, 0.0678], ["Se", 0.1453, 0.9803, 0.0011], ["Se", 0.1449, 0.9807, 0.1328], ["W", 0.6446, 0.6475, 0.0673], ["Se", 0.3123, 0.3123, 0.0012], ["Se", 0.3112, 0.3147, 0.1333], ["W", 0.8115, 0.9802, 0.0677], ["Se", 0.4786, 0.6467, 0.0004], ["Se", 0.4764, 0.646, 0.1327], ["W", 0.6449, 0.1459, 0.0676], ["Se", 0.3125, 0.8144, 0.0016], ["Se", 0.3115, 0.8118, 0.1315], ["W", 0.8114, 0.4797, 0.0672], ["Se", 0.4788, 0.1475, 0.0018], ["Se", 0.4778, 0.1461, 0.1334], ["W", 0.9788, 0.8133, 0.0671], ["Se", 0.6443, 0.48, 0.0017], ["Se", 0.6448, 0.4812, 0.1331], ["W", 0.976, 0.311, 0.0657], ["Se", 0.6463, 0.9806, 0.0012], ["Se", 0.6448, 0.9794, 0.134], ["O", 0.4201, 0.9943, 0.2819], ["Dy", 0.0341, 0.5951, 0.7627], ["O", 0.177, 0.5004, 0.6779], ["O", 0.4316, 0.6914, 0.6189], ["O", 0.0209, 0.7435, 0.3327], ["O", 0.8134, 0.6459, 0.5965], ["O", 0.1361, 0.1968, 0.8077], ["O", 0.3043, 0.3386, 0.7203], ["O", 0.6728, 0.4543, 0.3558], ["O", 0.214, 0.2102, 0.6081], ["Dy", 0.6461, 0.6859, 0.6276], ["Hf", 0.1482, 0.2383, 0.5325], ["Dy", 0.0413, 0.6931, 0.6056], ["O", 0.0903, 0.9047, 0.6325], ["Dy", 0.3946, 0.8035, 0.5501], ["O", 0.9078, 0.6087, 0.4516], ["O", 0.8229, 0.96, 0.2642], ["O", 0.3452, 0.0939, 0.3535], ["O", 0.8152, 0.5729, 0.7755], ["Dy", 0.8224, 0.6995, 0.5113], ["O", 0.2668, 0.4597, 0.3701], ["O", 0.8556, 0.6109, 0.2448], ["O", 0.9212, 0.1432, 0.3763], ["Dy", 0.1315, 0.7449, 0.4722], ["Dy", 0.553, 0.2054, 0.3214], ["O", 0.1413, 0.8087, 0.2418], ["O", 0.2757, 0.8299, 0.6376], ["Hf", 0.2107, 0.9403, 0.699], ["Dy", 0.626, 0.8073, 0.3032], ["O", 0.7316, 0.2904, 0.6581], ["Dy", 0.4638, 0.3693, 0.5295], ["O", 0.6575, 0.6079, 0.4413], ["O", 0.6339, 0.7334, 0.711], ["Hf", 0.7245, 0.4348, 0.6006], ["O", 0.5836, 0.9952, 0.575], ["Hf", 0.2166, 0.1687, 0.3331], ["O", 0.2715, 0.4364, 0.8986], ["O", 0.2252, 0.8017, 0.7468], ["O", 0.0576, 0.2693, 0.4689], ["O", 0.5445, 0.2953, 0.7474], ["O", 0.4774, 0.3206, 0.4452], ["O", 0.4829, 0.5051, 0.811], ["Dy", 0.6318, 0.7939, 0.4435], ["O", 0.3246, 0.9404, 0.5118], ["Hf", 0.7249, 0.117, 0.4013], ["O", 0.7579, 0.726, 0.3137], ["O", 0.6075, 0.3154, 0.245], ["Dy", 0.3587, 0.0875, 0.4415], ["O", 0.682, 0.7778, 0.5373], ["Dy", 0.6464, 0.521, 0.2705], ["O", 0.6882, 0.4605, 0.5227], ["O", 0.3247, 0.7779, 0.8691], ["Dy", 0.4379, 0.3118, 0.6686], ["O", 0.8512, 0.3178, 0.4407], ["O", 0.9036, 0.4534, 0.5795], ["O", 0.3878, 0.1394, 0.8625], ["O", 0.5689, 0.7708, 0.825], ["Dy", 0.3751, 0.2823, 0.7985], ["Dy", 0.2874, 0.4742, 0.6116], ["O", 0.1278, 0.994, 0.2973], ["O", 0.0454, 0.9668, 0.7183], ["O", 0.7274, 0.1743, 0.324], ["Dy", 0.6789, 0.6711, 0.7853], ["O", 0.9804, 0.0465, 0.5286], ["O", 0.77, 0.0254, 0.4657], ["Dy", 0.764, 0.987, 0.5535], ["Dy", 0.7403, 0.9548, 0.718], ["O", 0.5327, 0.2652, 0.5906], ["Dy", 0.0387, 0.5924, 0.2761], ["O", 0.1972, 0.5421, 0.7877], ["Dy", 0.9403, 0.8326, 0.2618], ["O", 0.838, 0.9123, 0.7884], ["Dy", 0.3594, 0.7431, 0.6919], ["O", 0.5096, 0.6725, 0.3736], ["O", 0.4807, 0.4765, 0.6092], ["O", 0.0767, 0.8743, 0.8365], ["O", 0.1638, 0.6415, 0.5451], ["O", 0.2702, 0.0587, 0.7662], ["O", 0.0446, 0.8131, 0.5323], ["O", 0.2757, 0.1639, 0.5108], ["O", 0.0577, 0.3246, 0.5801], ["O", 0.5049, 0.6048, 0.2623], ["Dy", 0.0507, 0.3764, 0.3906], ["Hf", 0.2304, 0.8867, 0.3252], ["Dy", 0.957, 0.3712, 0.6554], ["O", 0.9662, 0.5743, 0.6803], ["Dy", 0.8427, 0.6833, 0.383], ["Dy", 0.2417, 0.0139, 0.5712], ["Hf", 0.7377, 0.4102, 0.7288], ["O", 0.5783, 0.1641, 0.4134], ["O", 0.9598, 0.1823, 0.6955], ["O", 0.2571, 0.867, 0.4052], ["Dy", 0.0206, 0.0597, 0.6468], ["O", 0.8759, 0.8595, 0.434], ["Dy", 0.3272, 0.6866, 0.3956], ["O", 0.1496, 0.1169, 0.4076], ["Dy", 0.0179, 0.4323, 0.5117], ["Dy", 0.2798, 0.9292, 0.828], ["O", 0.6644, 0.4814, 0.6717], ["Dy", 0.4775, 0.4696, 0.3896], ["Dy", 0.3599, 0.596, 0.8437], ["O", 0.0032, 0.4007, 0.3089], ["O", 0.4385, 0.7621, 0.4718], ["O", 0.3588, 0.0882, 0.6578], ["O", 0.1328, 0.5597, 0.439], ["Dy", 0.1268, 0.3419, 0.7496], ["Dy", 0.5514, 0.0909, 0.641], ["O", 0.5489, 0.9491, 0.702], ["O", 0.1282, 0.2456, 0.2862], ["O", 0.3056, 0.4276, 0.5263], ["O", 0.7991, 0.9342, 0.6355], ["Dy", 0.7055, 0.3948, 0.4411], ["O", 0.2486, 0.717, 0.3207], ["O", 0.4006, 0.3405, 0.3153], ["O", 0.6301, 0.9272, 0.3752], ["Hf", 0.0392, 0.998, 0.7947], ["Hf", 0.9663, 0.0605, 0.4417], ["O", 0.2009, 0.5647, 0.2323], ["O", 0.9019, 0.3784, 0.7478], ["Dy", 0.9059, 0.1701, 0.2879], ["Dy", 0.288, 0.4654, 0.2832], ["H", 0.4359, 0.958, 0.2502], ["H", 0.2689, 0.6513, 0.219], ["H", 0.2033, 0.8519, 0.2131], ["H", 0.6732, 0.3145, 0.2214], ["H", 0.3206, 0.7827, 0.9074], ["H", 0.6141, 0.8596, 0.8401], ["H", 0.4231, 0.1655, 0.8978], ["H", 0.187, 0.3544, 0.9027]]}, "structure_after_r2scan": {"lattice_angstrom": [[11.424, 0.0, 0.0], [-5.712, 9.894, 0.0], [0.0, 0.0, 25.224]], "sites_fractional": [["W", 0.1109, 0.6023, 0.0581], ["Se", 0.7767, 0.2706, 0.9926], ["Se", 0.7797, 0.2712, 0.1249], ["W", 0.2782, 0.9382, 0.0593], ["Se", 0.9447, 0.6039, 0.9922], ["Se", 0.9469, 0.6036, 0.1253], ["W", 0.1117, 0.1045, 0.0588], ["Se", 0.7792, 0.7708, 0.9927], ["Se", 0.7787, 0.7707, 0.1254], ["W", 0.2784, 0.4373, 0.0579], ["Se", 0.9451, 0.1027, 0.9919], ["Se", 0.9453, 0.1052, 0.1249], ["W", 0.4464, 0.7709, 0.0587], ["Se", 0.1118, 0.4367, 0.9912], ["Se", 0.1101, 0.4346, 0.1236], ["W", 0.4452, 0.2711, 0.0594], ["Se", 0.1118, 0.9374, 0.9927], ["Se", 0.1106, 0.9383, 0.1252], ["W", 0.6115, 0.6048, 0.0587], ["Se", 0.2789, 0.27, 0.9924], ["Se", 0.2782, 0.2718, 0.1252], ["W", 0.7789, 0.9376, 0.059], ["Se", 0.4455, 0.6049, 0.9918], ["Se", 0.4438, 0.6033, 0.1249], ["W", 0.6115, 0.1036, 0.0594], ["Se", 0.2787, 0.7717, 0.9931], ["Se", 0.2785, 0.7698, 0.1241], ["W", 0.779, 0.4386, 0.059], ["Se", 0.4452, 0.1039, 0.9936], ["Se", 0.4452, 0.1045, 0.1259], ["W", 0.9454, 0.7699, 0.059], ["Se", 0.6116, 0.4378, 0.9927], ["Se", 0.6122, 0.4393, 0.1251], ["W", 0.9448, 0.2698, 0.0575], ["Se", 0.6126, 0.9381, 0.9926], ["Se", 0.6121, 0.9368, 0.1255], ["O", 0.4305, 0.0056, 0.285], ["Dy", 0.044, 0.607, 0.7619], ["O", 0.1752, 0.5237, 0.6816], ["O", 0.4344, 0.6947, 0.6234], ["O", 0.029, 0.7542, 0.3344], ["O", 0.8197, 0.6604, 0.6004], ["O", 0.1398, 0.213, 0.8071], ["O", 0.2946, 0.3592, 0.7089], ["O", 0.682, 0.4674, 0.36], ["O", 0.2225, 0.2161, 0.6094], ["Dy", 0.65, 0.7009, 0.6301], ["Hf", 0.1583, 0.2526, 0.5362], ["Dy", 0.0476, 0.7041, 0.6087], ["O", 0.0923, 0.9146, 0.6356], ["Dy", 0.3981, 0.8068, 0.5535], ["O", 0.9156, 0.6196, 0.4557], ["O", 0.8356, 0.9694, 0.2681], ["O", 0.3543, 0.1027, 0.3569], ["O", 0.8304, 0.5833, 0.7796], ["Dy", 0.8292, 0.7115, 0.5149], ["O", 0.2768, 0.4741, 0.3748], ["O", 0.8593, 0.6196, 0.2473], ["O", 0.9301, 0.1564, 0.3799], ["Dy", 0.1394, 0.7569, 0.4749], ["Dy", 0.5618, 0.2183, 0.3251], ["O", 0.148, 0.8161, 0.242], ["O", 0.2792, 0.8403, 0.6384], ["Hf", 0.2153, 0.9565, 0.7004], ["Dy", 0.6338, 0.8168, 0.3069], ["O", 0.7364, 0.3004, 0.6627], ["Dy", 0.4707, 0.3791, 0.5348], ["O", 0.6668, 0.6196, 0.4445], ["O", 0.6453, 0.7555, 0.7137], ["Hf", 0.7323, 0.4517, 0.6053], ["O", 0.5867, 0.0005, 0.5776], ["Hf", 0.2296, 0.1798, 0.3351], ["O", 0.3109, 0.4103, 0.8767], ["O", 0.2294, 0.8187, 0.7479], ["O", 0.0686, 0.2831, 0.4721], ["O", 0.5515, 0.3117, 0.7526], ["O", 0.487, 0.3327, 0.4493], ["O", 0.4895, 0.525, 0.7963], ["Dy", 0.641, 0.8064, 0.4464], ["O", 0.3312, 0.9491, 0.5141], ["Hf", 0.7344, 0.1306, 0.4045], ["O", 0.7641, 0.7344, 0.3173], ["O", 0.6146, 0.3269, 0.2479], ["Dy", 0.3697, 0.0993, 0.4448], ["O", 0.6882, 0.7906, 0.5402], ["Dy", 0.6484, 0.5298, 0.2764], ["O", 0.6956, 0.4755, 0.5271], ["O", 0.3619, 0.8075, 0.8606], ["Dy", 0.4486, 0.3229, 0.6745], ["O", 0.8611, 0.3308, 0.4445], ["O", 0.9078, 0.4634, 0.582], ["O", 0.3934, 0.1588, 0.8631], ["O", 0.6084, 0.7529, 0.8502], ["Dy", 0.375, 0.3029, 0.8051], ["Dy", 0.2919, 0.4689, 0.6249], ["O", 0.1404, 0.0044, 0.299], ["O", 0.0493, 0.9823, 0.7204], ["O", 0.7405, 0.1925, 0.3275], ["Dy", 0.6971, 0.6851, 0.7842], ["O", 0.9891, 0.0585, 0.5311], ["O", 0.7794, 0.038, 0.4682], ["Dy", 0.7701, 0.9988, 0.5559], ["Dy", 0.75, 0.9757, 0.7185], ["O", 0.5423, 0.2791, 0.5954], ["Dy", 0.0463, 0.6022, 0.2774], ["O", 0.2091, 0.5584, 0.7912], ["Dy", 0.9483, 0.8406, 0.2665], ["O", 0.8425, 0.9286, 0.7901], ["Dy", 0.3644, 0.757, 0.6932], ["O", 0.52, 0.6856, 0.3772], ["O", 0.4946, 0.487, 0.6142], ["O", 0.0867, 0.8956, 0.8388], ["O", 0.1666, 0.6549, 0.5471], ["O", 0.2759, 0.0797, 0.7669], ["O", 0.0523, 0.8262, 0.5355], ["O", 0.2831, 0.1758, 0.5123], ["O", 0.0638, 0.3325, 0.5854], ["O", 0.507, 0.6151, 0.2665], ["Dy", 0.0603, 0.3891, 0.3952], ["Hf", 0.2403, 0.8958, 0.3274], ["Dy", 0.9605, 0.3809, 0.6566], ["O", 0.9574, 0.5782, 0.6821], ["Dy", 0.851, 0.6945, 0.3869], ["Dy", 0.2405, 0.02, 0.572], ["Hf", 0.7461, 0.4197, 0.7326], ["O", 0.5872, 0.1774, 0.4165], ["O", 0.9608, 0.1933, 0.697], ["O", 0.2677, 0.8744, 0.4065], ["Dy", 0.0275, 0.0753, 0.6485], ["O", 0.8842, 0.8712, 0.4369], ["Dy", 0.3362, 0.6987, 0.3986], ["O", 0.1564, 0.1283, 0.4087], ["Dy", 0.0275, 0.4453, 0.5157], ["Dy", 0.2895, 0.9495, 0.8269], ["O", 0.6737, 0.4951, 0.6781], ["Dy", 0.484, 0.4804, 0.3938], ["Dy", 0.3835, 0.6097, 0.8412], ["O", 0.0249, 0.4158, 0.3114], ["O", 0.4464, 0.7722, 0.4748], ["O", 0.3651, 0.0996, 0.6594], ["O", 0.1424, 0.5729, 0.4427], ["Dy", 0.124, 0.3572, 0.7515], ["Dy", 0.5566, 0.1031, 0.6419], ["O", 0.5537, 0.9622, 0.7038], ["O", 0.1401, 0.2585, 0.2896], ["O", 0.3139, 0.4406, 0.5351], ["O", 0.8062, 0.9483, 0.6371], ["Dy", 0.714, 0.4085, 0.4457], ["O", 0.2555, 0.7218, 0.3209], ["O", 0.4149, 0.3528, 0.3192], ["O", 0.6398, 0.9407, 0.3776], ["Hf", 0.0433, 0.0134, 0.7963], ["Hf", 0.9756, 0.0724, 0.4457], ["O", 0.1945, 0.5634, 0.2278], ["O", 0.9181, 0.3896, 0.7503], ["Dy", 0.9172, 0.1799, 0.2936], ["Dy", 0.285, 0.4812, 0.2876], ["H", 0.4482, 0.9705, 0.2533], ["H", 0.2623, 0.6464, 0.2117], ["H", 0.2138, 0.8655, 0.2151], ["H", 0.6904, 0.3353, 0.228], ["H", 0.3989, 0.8383, 0.8956], ["H", 0.6653, 0.8476, 0.8574], ["H", 0.4326, 0.187, 0.8977], ["H", 0.2188, 0.3378, 0.8797]]}, "definitions": "The barrier for holes is the channel's valence edge less the insulator's, and that for electrons is the insulator's conduction edge less the channel's. By our own rule, the glass's valence edge passes over one filled level for every 20 anions, which in oxides usually puts it 0.2 to 0.7 eV under the highest, and with nitrogen can put it further. Its conduction edge passes over up to as many empty levels that are spread over fewer than ten atoms.", "notes_on_the_results": {"caveats": ["The barriers rest on the dipoles of the film's faces, which the potential and the assumed amount of hydrogen set, and the standard errors leave that out. The potential feels no long-range field, and nothing keeps a film unpolarised. So a stack's barriers are for the film's middle, between faces whose own can differ by up to 1 eV in the stacks that count. An insulator that is grown on a sheet may meet it quite differently, and its screening of the sheet's gap isn't included."]}, "run_times": ["r²SCAN and HSE06 on the channel in our DFT code, 2 runs (3 to 12 atoms): 24 to 45 s each on 16 vCPUs (AMD EPYC, Intel Xeon).", "melt, quench and vibrations of the glass with PET-MAD, 6 runs (104 atoms): 1,430 to 1,929 s each on 4 vCPUs (AMD EPYC).", "r²SCAN relaxation of the glass in our DFT code, 6 runs (104 atoms): 166 to 786 s each on 16 vCPUs (AMD EPYC, Intel Xeon).", "levels of the glass in our DFT code, once with HSE06 and twice with dielectric-dependent PBE0, 6 runs (104 atoms): 301 to 602 s each on 16 vCPUs (AMD EPYC, Intel Xeon).", "melt and quench of the film with PET-MAD, 16 runs (129 atoms): 1,291 to 2,322 s each on 4 vCPUs (AMD EPYC, Intel Xeon).", "relaxation of the sheet on the film with PET-MAD and D3, 16 runs (165 atoms): 507 to 794 s each on 4 vCPUs (AMD EPYC).", "r²SCAN+rVV10 relaxation of the stack in our DFT code, 16 runs (165 atoms): 110 to 261 s each on 16 vCPUs (AMD EPYC, Intel Xeon)."]}